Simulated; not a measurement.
{"reaction": "Ti(OtBu)4 → Ti(OtBu)3 + OtBu", "what": "Loss of OtBu from tetrakis(tert-butoxo)titanium as a radical, in the gas", "ligands": {"OtBu": "tert-butoxo"}, "about": "Each species is calculated as one uncharged molecule in vacuum, in its lowest form found, whatever its form in a real solid, liquid or vapour. Molecules are chosen to fill series, and some have never been made.", "series": ["Loss of OtBu from M(OtBu)4 as a radical, in the gas", "Loss of X from TiX4 as a radical, in the gas", "Loss of OtBu from Ti(OtBu)3Z as a radical, in the gas", "Loss of OtBu from Ti(OtBu)Z3 as a radical, in the gas", "Loss of OtBu from Ti(OtBu)ₙCp₄₋ₙ as a radical, in the gas"], "method": {"program": "The DFT code, in Gaussian basis sets, with all electrons and scalar relativity (X2C).", "structures": "Shapes, conformers and spins were searched with the learned potential OrbMol-v2. The lowest few of each spin were then relaxed in PBE0-D3(BJ), which also gave the harmonic vibrations. That used x2c-TZVPPall on C and H, and the energies' basis on other atoms.", "energies": "Single points on those structures, each with a search for lower electronic states, in x2c-TZVPPall (quadruple zeta from K on) with added diffuse functions, and with no counterpoise correction. Open shells are unrestricted, and so is a singlet where that lowers it. Each species has the spin that is lowest in ωB97M-V, which is the main method. ωB97M(2) is a double hybrid. Its second-order term can fail badly for a partly filled d shell, above all in the first row.", "thermal_terms": "An ideal gas at 1 bar, of rigid rotors with PBE0-D3(BJ)'s unscaled harmonic vibrations. The entropy of modes under about 100 cm⁻¹ is damped by Grimme's formula. Only one conformer counts, so entropies and free energies of floppy molecules are rough. All the methods share these terms, and the spin–orbit shift.", "charges_and_bond_orders": "Intrinsic charges and spin populations come from the DFT code's own form of intrinsic atomic orbitals, and bond orders are Wiberg–Mayer indices in similar orbitals.", "spin_orbit_coupling": "Only degenerate radicals' first-order lowering is counted, from their PBE0 orbitals, or for a free atom from the DFT code's built-in PBE atom."}, "check_against_measurements": "This reaction counts as unchecked, as the check had too few cases like it. On 30 measured transition metals' bond enthalpies (nearly all to F, Cl or methyl, and none of them to Zr or Hf), ωB97M-V is off by a mean of 18 kJ/mol (4.8%), and passes the marks that were set beforehand.", "check_of_the_search": "Of 139 random reactions that were searched again, with 2.5 times the effort and other random starts, 0 of 263 species and 2 of 32 saddles came out over 4 kJ/mol lower. The largest fall in a barrier was 41 kJ/mol (13%). The reaction enthalpies moved by a mean of 0.1 kJ/mol (0.04%). That leaves out 1 whose repeat hadn't ended.", "products_less_reactants": {"enthalpy_at_298_K_kJ_per_mol": {"ωB97M-V": 399.0, "PBE0-D3(BJ)": 396.1, "r²SCAN-D4": 414.1, "ωB97M(2)": 417.2}, "agreement": "The 4 values agree on its sign. They span 21 kJ/mol, or 5% of ωB97M-V's.", "its_parts_kJ_per_mol": {"ωB97M-V electronic energy": 408.8, "spin–orbit shift": -0.8, "PBE0-D3(BJ) zero-point energy": -11.1, "heating to 298 K": 2.0}, "PBE0-D3(BJ)_entropy_at_298_K_J_per_mol_K": 238, "ωB97M-V_Gibbs_energy_at_1_bar_kJ_per_mol": {"298 K": 328, "500 K": 278, "700 K": 227}, "D3(BJ)_dispersion's_part_of_PBE0's_value_kJ_per_mol": 35.9}, "the_broken_bond_in_PBE0-D3(BJ)": {"ligand": "OtBu", "distances_Å": {"Ti–O": 1.801}, "bond_order": 0.95, "relaxed_force_constant_N_per_m": 336, "ligand's_intrinsic_charge_e": -0.38, "ligand's_Bader_charge_e": -0.59, "electronic_energy_to_part_the_unrelaxed_fragments_kJ_per_mol": 442, "their_relaxation_afterwards_kJ_per_mol": {"the rest": -31, "the ligand": -5}}, "ceilings_on_the_rate": {"method": "A rough ceiling, as no path was searched: the equilibrium constant, times the rate at which the two products would rejoin if every collision of hard spheres 5 Å across did so, and at most kT/h. A barrier to rejoining, a change of spin or the need to line up makes the real rate lower, perhaps by powers of ten. It's the forward rate alone, in the high-pressure limit, so a small molecule at a reactor's pressure can be far slower, and a surface far faster. The rates aren't checked against measurements, and an error of 10 kJ/mol changes one 8-fold at 300 °C. The methods share their entropies, whose error can be tenfold too, and isn't in the spread.", "200 °C": {"log10_of_the_rate_per_s": {"ωB97M-V": -21.7, "PBE0-D3(BJ)": -21.4, "r²SCAN-D4": -23.3, "ωB97M(2)": -23.7}, "spread_across_methods_in_powers_of_ten": 2.3, "in_ωB97M-V": {"set_by": "the products' parting", "ΔH_kJ_per_mol": 397, "log10_of_the_prefactor_of_exp(−ΔH/RT)_per_s": 22.2}}, "300 °C": {"log10_of_the_rate_per_s": {"ωB97M-V": -14.0, "PBE0-D3(BJ)": -13.7, "r²SCAN-D4": -15.3, "ωB97M(2)": -15.6}, "spread_across_methods_in_powers_of_ten": 1.9, "in_ωB97M-V": {"set_by": "the products' parting", "ΔH_kJ_per_mol": 396, "log10_of_the_prefactor_of_exp(−ΔH/RT)_per_s": 22.2}}, "400 °C": {"log10_of_the_rate_per_s": {"ωB97M-V": -8.5, "PBE0-D3(BJ)": -8.3, "r²SCAN-D4": -9.7, "ωB97M(2)": -9.9}, "spread_across_methods_in_powers_of_ten": 1.6, "in_ωB97M-V": {"set_by": "the products' parting", "ΔH_kJ_per_mol": 395, "log10_of_the_prefactor_of_exp(−ΔH/RT)_per_s": 22.1}}}, "species": [{"species": "Ti(OtBu)4", "name": "tetrakis(tert-butoxo)titanium", "formula": "C16H36O4Ti", "spin": "singlet", "starts_relaxed": {"by the learned potential": 48, "by DFT, until clearly higher": 2}, "in_PBE0-D3(BJ)": {"bonds_to_the_centre": [{"ligand": "OtBu", "count": 3, "distances_Å": {"Ti–O": 1.784}, "bond_order": 0.99, "relaxed_force_constant_N_per_m": 359, "ligand's_intrinsic_charge_e": -0.36}, {"ligand": "OtBu", "count": 1, "distances_Å": {"Ti–O": 1.801}, "bond_order": 0.95, "relaxed_force_constant_N_per_m": 336, "ligand's_intrinsic_charge_e": -0.38}], "angles_degrees": {"O–Ti–O": [108, 109, 110, 111]}, "centre's_charge_e": {"intrinsic": 1.48, "Bader": 2.32}, "dipole_moment_D": 1.62, "highest_filled_level_eV": -7.27, "orbital_gap_eV": 6.83, "zero_point_energy_kJ_per_mol": 1320.4, "entropy_at_298_K_J_per_mol_K": 778, "strongest_harmonic_infrared_bands_[cm⁻¹,km/mol]": [[1038, 605], [1048, 558], [1052, 402], [1215, 763], [3135, 497]], "atoms_Å": "Ti 0.000 0.000 0.000; C 2.161 -3.072 0.700; C 2.250 -1.683 1.317; C 3.409 -0.900 0.715; C 2.390 -1.777 2.829; O 1.049 -0.998 1.042; H 3.067 -3.646 0.899; H 1.310 -3.615 1.116; H 2.029 -2.996 -0.381; H 4.359 -1.404 0.902; H 3.273 -0.797 -0.363; H 3.454 0.100 1.150; H 1.535 -2.307 3.254; H 3.301 -2.311 3.103; H 2.428 -0.779 3.268; C -1.904 -3.122 -0.678; C -2.394 -1.944 0.153; C -3.822 -1.579 -0.224; C -2.292 -2.261 1.638; O -1.581 -0.828 -0.130; H -2.516 -4.008 -0.498; H -1.952 -2.881 -1.741; H -0.870 -3.360 -0.422; H -4.152 -0.713 0.353; H -3.879 -1.326 -1.284; H -4.502 -2.409 -0.026; H -2.638 -1.413 2.230; H -1.255 -2.468 1.907; H -2.900 -3.132 1.892; C -1.002 3.628 1.712; C -0.336 2.285 1.979; C -1.200 1.434 2.900; C 1.049 2.481 2.579; O -0.191 1.631 0.738; H -0.392 4.217 1.025; H -1.129 4.191 2.638; H -1.982 3.476 1.258; H -0.723 0.468 3.081; H -2.176 1.259 2.442; H -1.352 1.927 3.862; H 1.527 1.513 2.740; H 0.991 3.003 3.537; H 1.673 3.066 1.901; C 1.172 -1.611 -3.117; C 0.744 -0.156 -2.986; C -0.656 0.044 -3.550; C 1.740 0.760 -3.682; O 0.735 0.193 -1.620; H 1.207 -1.915 -4.165; H 0.469 -2.261 -2.593; H 2.164 -1.752 -2.685; H -1.372 -0.580 -3.012; H -0.961 1.086 -3.439; H -0.690 -0.218 -4.609; H 2.734 0.630 -3.252; H 1.791 0.540 -4.750; H 1.444 1.802 -3.554"}}, {"species": "Ti(OtBu)3", "name": "tris(tert-butoxo)titanium", "formula": "C12H27O3Ti", "spin": "doublet", "⟨S²⟩_in_ωB97M-V": 0.752, "starts_relaxed": {"by the learned potential": 48, "by DFT, until clearly higher": 2}, "in_PBE0-D3(BJ)": {"bonds_to_the_centre": [{"ligand": "OtBu", "count": 3, "distances_Å": {"Ti–O": 1.791}, "bond_order": 0.96, "relaxed_force_constant_N_per_m": 397, "ligand's_intrinsic_charge_e": -0.41}], "angles_degrees": {"O–Ti–O": [119, 120, 121]}, "centre's_charge_e": {"intrinsic": 1.23, "Bader": 1.91}, "centre's_intrinsic_spin_population": 1.07, "dipole_moment_D": 0.28, "highest_filled_level_eV": -5.15, "orbital_gap_eV": 4.28, "zero_point_energy_kJ_per_mol": 988.1, "entropy_at_298_K_J_per_mol_K": 693, "strongest_harmonic_infrared_bands_[cm⁻¹,km/mol]": [[1087, 1213], [1225, 894], [3047, 170], [3132, 242], [3135, 207]], "atoms_Å": "Ti 0.000 0.000 0.000; C 1.551 3.063 1.803; C 1.977 2.457 0.472; C 1.812 3.467 -0.655; C 3.417 1.965 0.543; O 1.151 1.357 0.200; H 1.647 2.324 2.600; H 2.168 3.928 2.056; H 0.509 3.382 1.753; H 0.773 3.793 -0.718; H 2.442 4.343 -0.490; H 2.089 3.014 -1.608; H 3.703 1.506 -0.404; H 3.521 1.220 1.333; H 4.101 2.790 0.751; C 1.340 -2.740 -2.557; C 0.032 -1.962 -2.515; C -1.146 -2.903 -2.300; C -0.151 -1.155 -3.793; O 0.090 -1.068 -1.436; H 2.181 -2.056 -2.681; H 1.479 -3.293 -1.627; H 1.345 -3.451 -3.386; H -1.020 -3.455 -1.367; H -1.230 -3.620 -3.119; H -2.075 -2.333 -2.240; H -1.076 -0.578 -3.743; H -0.198 -1.810 -4.665; H 0.681 -0.462 -3.922; C -2.315 0.927 2.998; C -2.250 -0.385 2.226; C -1.857 -1.531 3.148; C -3.581 -0.676 1.547; O -1.268 -0.265 1.233; H -1.347 1.143 3.452; H -3.068 0.880 3.787; H -2.570 1.747 2.324; H -0.888 -1.328 3.608; H -1.783 -2.460 2.581; H -2.596 -1.665 3.941; H -3.842 0.136 0.866; H -3.514 -1.601 0.971; H -4.381 -0.782 2.283"}}, {"species": "OtBu", "name": "tert-butoxyl radical", "formula": "C4H9O", "smiles": "CC(C)(C)[O]", "spin": "doublet", "⟨S²⟩_in_ωB97M-V": 0.754}], "run_times": ["search over shapes, conformers and spins, with the learned potential OrbMol-v2, 3 runs (14 to 57 atoms): 17 to 612 s each on 4 vCPUs (AMD EPYC, Intel Xeon).", "PBE0-D3(BJ) relaxations and vibrations, in the DFT code (57 atoms): 736 s on 32 vCPUs (AMD EPYC).", "single points in four functionals, with PBE0's charges and bond orders, in the DFT code (57 atoms): 264 s on 32 vCPUs (AMD EPYC).", "PBE0-D3(BJ) relaxations and vibrations, in the DFT code (43 atoms): 1,562 s on 16 vCPUs (AMD EPYC).", "single points in four functionals, with PBE0's charges and bond orders, in the DFT code (43 atoms): 682 s on 16 vCPUs (AMD EPYC).", "PBE0-D3(BJ) relaxations and vibrations, in the DFT code (14 atoms): 50 s on 4 vCPUs (AMD EPYC).", "single points in four functionals, with PBE0's charges and bond orders, in the DFT code (14 atoms): 85 s on 4 vCPUs (AMD EPYC).", "PBE0-D3(BJ) single points of the two unrelaxed fragments, in the DFT code (43 atoms): 40 s on 16 vCPUs (AMD EPYC)."]}